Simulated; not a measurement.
{"formula": "K2CaMgBr6", "space_group": "P2_1/c", "property": "spin–orbit splittings at the band edges", "method": {"name": "r²SCAN with spin–orbit coupling", "program": "dft", "known_error": "In our tests on 11 semiconductors with no atom heavier than tellurium, r²SCAN's split-off energies were typically 5% under the measured ones (in Carrier and Wei, arXiv:cond-mat/0403409), while its gaps are usually too narrow, and its spin splittings have had only one test against measurement (Sakano et al., arXiv:1205.3005)."}, "notes": ["The bands, and so the gap, were made self-consistent with spin–orbit coupling, with no atom moved.", "The crystal has an inversion, which with time reversal keeps every level twofold, so no band's spins are split.", "The remaining notes are on the crystal's structure and ground state.", "The gap of a halide in r²SCAN+rVV10 is typically 25 to 35% too narrow, by our tests."], "caution": "Some of these results are doubtful; see the notes after them.", "structure": {"cell": {"a": 7.342, "b": 7.746, "c": 12.91, "beta": 124.43}, "sites": [["K", "4e", 0.2791, 0.0786, 0.7519], ["Ca", "2a", 0, 0, 0], ["Mg", "2d", 0.5, 0, 0.5], ["Br", "4e", 0.163, 0.018, 0.2597], ["Br", "4e", 0.2476, 0.6873, 0.0475], ["Br", "4e", 0.3659, 0.2054, 0.0481]], "relaxed_in": "r²SCAN+rVV10", "starting_structure": "a calculated one from the Alexandria database"}, "values": {"r²SCAN_gap_without_the_coupling_eV": 5.28, "r²SCAN_gap_with_the_coupling_eV": 5.11, "valence_top_at": "Γ", "conduction_bottom_at": "Γ", "valence_spin_splitting_meV": 0, "valence_spin_splitting_coefficient_α_eV_Å": 0, "conduction_spin_splitting_meV": 0, "conduction_spin_splitting_coefficient_α_eV_Å": 0}, "ground_state": {"method": "r²SCAN+rVV10", "program": "dft", "energy_above_hull_meV_per_atom": 17, "magnetic_order": "none"}, "notes_on_the_results": {"notes": ["Without the coupling, the valence edge at Γ has three levels within 16 meV. With it, the second pair of levels there lies 13 meV lower than the first, and the third 127 meV lower. The closest fit to one threefold level has a split-off energy of 120 meV. That doesn't count as a value, since without the coupling another level lies only 24 meV beyond them, and may be among those pairs.", "Without the coupling, the conduction edge isn't a threefold level that lies clear of the other bands, so it gets no split-off energy."]}, "run_times": {"this_property": ["r²SCAN single point (20 atoms, 18 k-points): 15 s on 4 vCPUs (Intel Xeon).", "r²SCAN single point (20 atoms, 72 k-points): 12 s on 16 vCPUs (Intel Xeon).", "r²SCAN single point with band energies, 2 runs (20 atoms, 18 k-points): 10 s (bands at 25 k-points) and 20 s (bands at 53 k-points) on 16 vCPUs (Intel Xeon).", "r²SCAN+SOC single point with band energies (20 atoms, 18 k-points, with a search for the band edges over many further k-points): 30 s on 16 vCPUs (Intel Xeon).", "Together these used 20 vCPU-minutes."]}}